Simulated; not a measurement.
{"formula": "Mg4ZnIn7", "space_group": "P-3m1", "property": "Bader charges", "method": {"name": "r²SCAN, with Bader's analysis of the density", "program": "our DFT code", "known_error": "In our tests on over 100 crystals, our DFT code's and VASP's mean charges of an element differed by 0.01 e in the median, and by about 0.3 e at most, in perchlorates, where our DFT code's match a calculation with all the electrons."}, "notes": ["Sites are numbered by element in the order of the structure's list, and are given only where an element's atoms differ by 0.05 e or more.", "A Bader charge is not an oxidation state: in a salt it's usually smaller, and in an alloy it also counts how the atoms share the space.", "Our own script averages the atoms' charges, and gives any maximum of the density on a bond between two like atoms of a non-metal or metalloid to those atoms.", "Electrons between the atoms, as in an electride, count as an atom's unless the density has a maximum there."], "structure": {"cell": {"a": 3.387, "c": 28.048}, "sites": [["Mg", "2d", "1/3", "2/3", 0.1591], ["Mg", "2d", "1/3", "2/3", 0.4164], ["Zn", "1a", 0, 0, 0], ["In", "1b", 0, 0, 0.5], ["In", "2c", 0, 0, 0.2439], ["In", "2d", "1/3", "2/3", 0.6685], ["In", "2d", "1/3", "2/3", 0.9256]], "relaxed_in": "r²SCAN", "starting_structure": "a calculated one from the Alexandria database"}, "values": {"mean_charges_e": {"Mg": 1.39, "Zn": -0.05, "In": -0.79}, "charges_of_unlike_sites_e": {"In1": -1.49, "In2": -0.68, "In3": -0.65, "In4": -0.69}, "mean_basin_volumes_Å3": {"Mg": 8.7, "Zn": 18.3, "In": 32.2}}, "ground_state": {"method": "r²SCAN", "program": "our DFT code", "energy_above_hull_meV_per_atom": 62, "magnetic_order": "none"}, "run_times": {"this_property": ["Our DFT code, r²SCAN single point with Bader charges (12 atoms, 441 k-points): 14 s on 16 vCPUs (AMD EPYC)."]}}